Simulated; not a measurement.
{"formula": "TmZn", "space_group": "Pm-3m", "property": "relaxed structure and ground state", "method": {"name": "PBE", "program": "our DFT code", "in_general": "The crystal is relaxed with density functional theory in our DFT code, a plane-wave PAW code, using PBE, a GGA functional, with spin. DFT starts from a learned potential's guess (PET-MAD or PET-OMat) where that lies near the starting structure, and from the starting structure too where the guess goes far. A few collinear magnetic orders are tried wherever a moment survives, and the relaxation keeps the starting symmetry unless such an order lowers it. All this is at 0 K, for perfectly ordered crystals, without zero-point energy, spin–orbit coupling, a Hubbard U or long-range dispersion forces.", "caveats": ["Holding 4f in the core can leave false steps in formation energy against La and Lu, which keep it in the valence. We haven't measured them in PBE. A frozen 4f shell overstates the lanthanides' contraction. In our r²SCAN tests against measured cells, insulators' volumes were typically 2% too large with Pr or Nd and 1 to 2% too small with Dy to Tm, against 0.5% too large with Y, La or Lu.", "Our PAW files hold the 4f electrons of Tm in the core, as those of a trivalent ion, so its 4f moments and levels are left out unless a method treats that shell by name."]}, "notes": ["Tm is calculated as trivalent, with its 4f electrons held in the core, so their moment and levels are left out. Its PAW file is pslibrary's, regenerated by Quantum ESPRESSO 7.5's atomic code with an added f projector that was set by agreement with VASP.", "Holding 4f in the core can leave false steps in formation energy against La and Lu, which keep it in the valence. We haven't measured them in PBE. A frozen 4f shell overstates the lanthanides' contraction. In our r²SCAN tests against measured cells, insulators' volumes were typically 2% too large with Pr or Nd and 1 to 2% too small with Dy to Tm, against 0.5% too large with Y, La or Lu."], "structure": {"cell": {"a": 3.52}, "sites": [["Tm", "1a", 0, 0, 0], ["Zn", "1b", 0.5, 0.5, 0.5]], "relaxed_in": "PBE", "starting_structure": "a measured one from the Crystallography Open Database", "before_relaxation": {"space_group": "Pm-3m", "cell": {"a": 3.514}, "sites": [["Tm", "1a", 0, 0, 0], ["Zn", "1b", 0.5, 0.5, 0.5]]}}, "values": {"volume_Å3_per_atom": 21.81, "density_g_per_cm3": 8.92, "formation_energy_eV_per_atom": -0.355, "band_gap_eV": 0.0, "magnetic_order_without_4f_moments": "none"}, "measured": ["Measured at an unlisted temperature: a = 3.514 Å (Sov. J. Contemp. Phys. 25, 24, 1990; COD 1539463). The relaxed volume is 0.5% larger."], "notes_on_the_results": {"notes": ["Relaxed TmZn: space group Pm-3m, 2 atoms in the primitive cell, 21.81 Å³ per atom, 8.92 g/cm³", "Neighbours: Tm has 8 Zn at 3.05 Å and 6 Tm at 3.52 Å. Zn has 8 Tm at 3.05 Å [cube]. The shortest Zn–Zn distance is 3.52 Å.", "Formation energy: −0.355 eV per atom, from hcp Tm (space group P6_3/mmc) and hcp Zn (space group P6_3/mmc).", "Magnetism: no moments. No lower state came from starting with parallel or opposed spins. Tm's 4f moment is left out, since its 4f electrons are held in the core.", "Band gap (PBE): none, so it is a metal. The density of states at the Fermi level, averaged over about 0.1 eV, is 1.02 per eV per atom."]}, "run_times": {"this_calculation": ["The learned potential PET-OMat, first guess at the structure, which DFT may not use (2 atoms): 7 s on 4 vCPUs (Intel Xeon).", "Our DFT code, PBE single point, 13 runs: from 1 s (2 atoms, 1,372 k-points, light settings) to 12 s (4 atoms, 864 k-points, spin-polarised, light settings) on 4 vCPUs (Intel Xeon), summing to 66 s.", "Our DFT code, PBE relaxation, 2 runs (2 atoms): 10 s (5,324 k-points, 4 steps) and 15 s (2,000 k-points, 6 steps) on 4 vCPUs (Intel Xeon).", "Our DFT code, PBE single point with band energies (2 atoms, 11×11×11 k-mesh, bands at 176 k-points): 3 s on 4 vCPUs (Intel Xeon).", "Together these used 6.7 vCPU-minutes."]}}